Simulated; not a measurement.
{"formula": "KGd(CO3)2", "space_group": "C2/c", "property": "band gap", "method": {"name": "HSE06, without phonons or spin–orbit coupling", "program": "dft"}, "notes": ["HSE06 with spin–orbit coupling isn't set up here for magnets.", "Coordinates of k are in the reciprocal axes of the conventional cell.", "The remaining notes are on the crystal's structure and ground state.", "r²SCAN can choose the wrong magnetic order, or give one to a crystal that really has none."], "caution": "The crystal's structure or ground state is in some doubt; see the notes after the results.", "values": {"band_gap_eV": 6.15, "gap_type": "direct", "valence_top_at": "zone-boundary point k = (0, 1, 0)", "conduction_bottom_at": "zone-boundary point k = (0, 1, 0)", "least_direct_gap_eV": 6.15, "band_gap_with_spin_orbit_eV": null}, "structure": {"cell": {"a": 8.458, "b": 9.683, "c": 6.962, "beta": 110.51}, "sites": [["K", "4e", 0, 0.1261, 0.25], ["Gd", "4e", 0, 0.5967, 0.25], ["C", "8f", 0.233, 0.3777, 0.2598], ["O", "8f", 0.0879, 0.3834, 0.1094], ["O", "8f", 0.173, 0.2277, 0.7151], ["O", "8f", 0.229, 0.0192, 0.6171]], "relaxed_in": "r²SCAN", "starting_structure": "a calculated one from the Materials Project"}, "ground_state": {"method": "r²SCAN", "program": "dft", "energy_above_hull_meV_per_atom": 0, "band_gap_eV": 4.39, "magnetic_order": "antiferromagnetic", "kind_of_order_is_decided_in_this_method": false}, "notes_on_the_results": {"notes": ["The remaining notes are on the crystal's structure and ground state.", "The magnetic order is undecided, since the lowest states are too close to rank with confidence."], "on_the_method": {"known_error": "In our tests on 19 crystals other than halides to which it gave over 6 eV, HSE06 missed the measured gap, mostly an edge of absorption, by 0.65 eV on average, and was usually too narrow."}}, "run_times": {"this_property": ["HSE06 single point with band energies (20 atoms, 3×3×3 k-mesh, bands at 6 k-points, spin-polarised): 50 s on 16 vCPUs (AMD EPYC)."]}}